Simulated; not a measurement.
{"formula": "MgCu2", "space_group": "Fd-3m", "property": "sound speeds, the Debye temperature, and rough estimates of the thermal conductivity", "method": {"name": "Christoffel's equation for sound, starting from the crystal as relaxed in RPBE", "program": "dft", "run_in": "RPBE", "by_quantity": ["Debye temperature, longitudinal speed of sound, transverse speed of sound: RPBE, from the elastic constants"], "in_general": "The elastic constants, from strained cells in the ground state's own method, give the speeds and the Debye temperature. Cahill's model gives the conductivity of a glass, and Slack's formula a rough one for the crystal, with no scattering calculated and the anharmonicity guessed from Poisson's ratio. In our test on 51 measured crystals, with r²SCAN's elastic constants, Slack's was typically off by a factor of 2.6, either way. The ground state's own program gives the stresses. Our own scripts fit the elastic constants to them, and apply the published formulas.", "as_run": ["The strained cells have a Gaussian smearing of 0.1 eV, on a k-mesh whose supercell is about 100 Å across."]}, "values": {"longitudinal_sound_speed_of_a_polycrystal_in_km/s": 4.85, "shear_sound_speed_of_a_polycrystal_in_km/s": 2.53, "Debye_mean_of_the_sound_speeds_in_km/s": 2.82, "highest_sound_speed_in_any_direction_in_km/s": 5.02, "lowest_sound_speed_in_any_direction_in_km/s": 2.21, "acoustic_impedance_of_a_polycrystal_in_MRayl": 27.0, "Debye_temperature_from_the_elastic_constants_in_K": 340, "least_lattice_thermal_conductivity_at_300_K_by_Cahill's_model_in_W/(m_K)": 0.82, "lattice_thermal_conductivity_at_300_K_by_Slack's_formula_in_W/(m_K)": null}, "structure": {"origin_choice": 2, "cell": {"a": 7.126}, "sites": [["Mg", "8a", 0.125, 0.125, 0.125], ["Cu", "16d", 0.5, 0.5, 0.5]], "relaxed_in": "RPBE", "starting_structure": "a measured one from the Crystallography Open Database"}, "notes_on_the_results": {"notes": ["Sound, from the elastic constants by the DFT code's RPBE: in a polycrystal 4.85 km/s lengthwise and 2.53 in shear, from a bulk modulus of 83.5 GPa, a shear modulus of 35.5 GPa and a density of 5.56 g/cm³. Its acoustic impedance is 27.0 MRayl.", "The three waves' speeds in km/s are 4.64, 2.76 and 2.76 along a. Over all directions they range from 2.21 to 5.02.", "Debye temperature: 340 K, from a mean speed of 2.82 km/s, which is over the single crystal's directions and weights the slowest waves most.", "Cahill's model gives 0.82 W/(m K) at 300 K for the conductivity that its lattice would have as a glass, which is roughly the least that it could have.", "In RPBE it is a metal, whose electrons carry and scatter heat, so Slack's estimate is left out.", "The strained cells have a Gaussian smearing of 0.1 eV, on a k-mesh whose supercell is about 100 Å across. A Gaussian smearing of 0.1 eV, as here, can hide a softness that comes from flat bands at the Fermi level, and this calculation tests neither that width nor its k-mesh."]}, "run_times": {"this_calculation": ["RPBE relaxation in a fixed cell for the elastic constants, 2 runs (6 atoms, 20×20×20 k-mesh, 3 steps): 5.3 to 7.3 min each on 4 vCPUs (Intel Xeon)."]}}